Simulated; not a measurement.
{"formula": "Sc4In3", "space_group": "R-3", "property": "relaxed structure and formation energy", "method": {"name": "r²SCAN", "program": "dft", "known_error": "On alloys and other crystals with few anions or none in our tests, it missed measured formation enthalpies by 0.05 eV per atom and volumes by 1.5% on average. Its competing phases and elements may have used any of our builds. Put on one zero, their energies agreed within 0.13 meV per atom in nine of ten, but about one magnetic run in fifty ended in another state."}, "notes": ["A learned potential took the relaxation's first steps, and DFT finished it. No distortion of lower symmetry was looked for, except any that an order of spins or orbitals brings, so the crystal may be unstable against one.", "The hull is built from a list of measured and predicted phases of these elements, in the same method. Most of those were relaxed by a learned potential and then loosely by DFT, which in a few left the potential's cell as it was.", "In our tests the cohesive energies of 22 transition metals missed by 0.4 eV per atom on average, and a compound carries its elements' errors in proportion.", "The states at the Fermi level are averaged over about 0.1 eV.", "A label such as Sc1 counts that element's sites, in the structure's order.", "The formation energy is relative to hcp Sc (ferromagnetic in r²SCAN, unlike the real metal; the moments lower that metal by about 40 meV per Sc atom) and tetragonal In.", "Our list of phases has no other structure of this formula, so none was compared.", "r²SCAN can give a metal moments that are too large, or that the real one lacks, and can choose the wrong order."], "structure": {"cell": {"a": 13.334, "c": 6.195}, "sites": [["Sc", "3a", 0, 0, 0], ["Sc", "3b", 0, 0, 0.5], ["Sc", "18f", 0.0516, 0.2479, 0.1796], ["In", "18f", 0.0485, 0.2275, 0.6951]], "relaxed_in": "r²SCAN", "before_relaxation": {"source": "a guess, made by putting other elements into a known structure and scaling its cell", "space_group": "R-3", "cell": {"a": 13.321, "c": 6.223}, "sites": [["Sc", "3a", 0, 0, 0], ["Sc", "3b", 0, 0, 0.5], ["Sc", "18f", 0.052, 0.2511, 0.1821], ["In", "18f", 0.0467, 0.2231, 0.7038]]}}, "values": {"formation_energy_eV_per_atom": -0.488, "energy_above_hull_meV_per_atom": 34, "cohesive_energy_eV_per_atom": 3.82, "band_gap_eV": 0.0, "states_at_fermi_level_per_eV_per_atom": 0.81, "unenhanced_sommerfeld_coefficient_mJ_per_K2_per_mol_of_atoms": 1.92, "density_g_per_cm3": 5.48, "volume_Å3_per_atom": 22.71, "magnetic_order": "antiferromagnetic", "kind_of_order_is_decided_in_this_method": true, "net_moment_μB_per_formula_unit": 0.0, "dimensions_of_bonding": 3, "is_polar": false, "nearest_neighbours_Å": {"Sc–In": 2.99, "Sc–Sc": 3.1}, "neighbours": {"Sc1": "8 Sc (2 at 3.10 and 6 at 3.22 Å) and 6 In at 3.35 Å", "Sc2": "6 In at 3.02 Å and 8 Sc (2 at 3.10 and 6 at 3.62 Å)", "Sc3": "7 In at 2.99 to 3.20 Å and 5 Sc at 3.22 to 3.62 Å", "In": "9 Sc at 2.99 to 3.35 Å and 1 In at 3.45 Å"}, "lowest_mixture_of_other_formulas": [{"formula": "ScIn", "space_group": "P4/mmm", "share_of_atoms": 0.571, "formation_energy_eV_per_atom": -0.556, "structure_is_from": "the Materials Project"}, {"formula": "Sc2In", "space_group": "P6_3/mmc", "share_of_atoms": 0.429, "formation_energy_eV_per_atom": -0.477, "structure_is_from": "the Materials Project"}], "energy_above_that_mixture_meV_per_atom": 34}, "run_times": {"relaxation_and_ground_state": ["The learned potential PET-MAD, first guess at the structure, which DFT may not use (14 atoms): 14 s on 4 vCPUs (AMD EPYC).", "r²SCAN single point, 2 runs (14 atoms): 13 s (135 k-points, light settings) and 22 s (32 k-points, spin-polarised) on 4 vCPUs (AMD EPYC).", "r²SCAN single point, 10 runs (spin-polarised): from 12 s (14 atoms, 135 k-points, light settings) to 2.5 min (56 atoms, 56 k-points, light settings) on 16 vCPUs (AMD EPYC), summing to 7.6 min.", "r²SCAN relaxation, 2 runs (spin-polarised, 4 steps): 35 s (14 atoms, 135 k-points) and 47 s (28 atoms, 81 k-points) on 16 vCPUs (AMD EPYC).", "r²SCAN single point with band energies (28 atoms, 160 k-points, bands at 79 k-points, spin-polarised): 1.7 min on 16 vCPUs (AMD EPYC).", "Together these used 2.9 vCPU-hours."]}}